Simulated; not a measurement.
{"formula": "YSc3", "space_group": "Pmmn", "property": "relaxed structure and formation energy", "method": {"name": "r²SCAN", "program": "dft", "known_error": "On alloys and other crystals with few anions or none in our tests, it missed measured formation enthalpies by 0.05 eV per atom and volumes by 1.5% on average. Its competing phases and elements may have used any of our builds. Put on one zero, their energies agreed within 0.13 meV per atom in nine of ten, but about one magnetic run in fifty ended in another state."}, "notes": ["A learned potential took the relaxation's first steps, and DFT finished it. No distortion of lower symmetry was looked for, except any that an order of spins or orbitals brings, so the crystal may be unstable against one.", "The hull is built from a list of measured and predicted phases of these elements, in the same method. Most of those were relaxed by a learned potential and then loosely by DFT, which in a few left the potential's cell as it was.", "In our tests the cohesive energies of 22 transition metals missed by 0.4 eV per atom on average, and a compound carries its elements' errors in proportion.", "The states at the Fermi level are averaged over about 0.1 eV.", "A label such as Sc1 counts that element's sites, in the structure's order.", "The formation energy is relative to hcp Y (ferromagnetic in r²SCAN, unlike the real metal; the moments lower that metal by about 40 meV per Y atom) and hcp Sc (ferromagnetic in r²SCAN, unlike the real metal; the moments lower that metal by about 40 meV per Sc atom).", "r²SCAN can give a metal moments that are too large, or that the real one lacks, and can choose the wrong order."], "caution": "Some of these results are doubtful; see the notes after them.", "values": {"formation_energy_eV_per_atom": 0.026, "energy_above_hull_meV_per_atom": 26, "cohesive_energy_eV_per_atom": 4.03, "band_gap_eV": 0.0, "states_at_fermi_level_per_eV_per_atom": 0.86, "unenhanced_sommerfeld_coefficient_mJ_per_K2_per_mol_of_atoms": 2.04, "density_g_per_cm3": 3.43, "volume_Å3_per_atom": 27.06, "magnetic_order": "ferromagnetic", "kind_of_order_is_decided_in_this_method": true, "net_moment_μB_per_formula_unit": 2.75, "dimensions_of_bonding": 3, "is_polar": false, "nearest_neighbours_Å": {"Sc–Sc": 3.29, "Y–Sc": 3.37}, "neighbours": {"Y": "12 Sc (2 at 3.37, 6 at 3.38 and 4 at 3.39 Å) [anticuboctahedron]", "Sc1": "8 Sc (2 at 3.29, 4 at 3.33 and 2 at 3.49 Å) and 4 Y (2 at 3.38 and 2 at 3.39 Å) [anticuboctahedron]", "Sc2": "8 Sc at 3.29 to 3.49 Å and 4 Y (1 at 3.37, 2 at 3.38 and 1 at 3.39 Å) [anticuboctahedron]"}, "lowest_mixture_of_other_formulas": [{"formula": "Sc", "share_of_atoms": 0.75}, {"formula": "Y", "share_of_atoms": 0.25}], "energy_above_that_mixture_meV_per_atom": 26}, "structure": {"origin_choice": 2, "cell": {"a": 5.459, "b": 6.76, "c": 5.867}, "sites": [["Y", "2a", 0.25, 0.25, 0.1609], ["Sc", "2b", 0.25, 0.75, 0.1815], ["Sc", "4e", 0.25, 0.0018, 0.662]], "relaxed_in": "r²SCAN", "before_relaxation": {"source": "a calculated one from the Alexandria database", "space_group": "Pmmn", "origin_choice": 2, "cell": {"a": 5.275, "b": 6.815, "c": 5.889}, "sites": [["Y", "2a", 0.25, 0.25, 0.1628], ["Sc", "2b", 0.25, 0.75, 0.179], ["Sc", "4e", 0.25, 0.0017, 0.6624]]}}, "notes_on_the_results": {"notes": ["Another structure of this formula, one built by analogy with a form of Lu₃Y, in space group P6_3/mmc, lies 2 meV per atom below the crystal, which counts as a tie, and has nearly the same volume."]}, "run_times": {"relaxation_and_ground_state": ["The learned potential PET-MAD, first guess at the structure, which DFT may not use (8 atoms): 12 s on 4 vCPUs (AMD EPYC).", "r²SCAN single point, 9 runs (8 atoms): from 13 s (200 k-points, light settings) to 77 s (200 k-points, spin-polarised, light settings) on 4 vCPUs (Intel Xeon), summing to 6.1 min.", "r²SCAN single point, 21 runs (spin-polarised): from 13 s (16 atoms, 108 k-points, light settings) to 86 s (16 atoms, 216 k-points) on 16 vCPUs, summing to 10 min.", "r²SCAN relaxation, 3 runs (spin-polarised): from 30 s (8 atoms, 200 k-points, 5 steps) to 65 s (16 atoms, 100 k-points, 4 steps) on 16 vCPUs (Intel Xeon), summing to 2.5 min.", "r²SCAN single point, 2 runs (8 atoms, 200 k-points, spin-polarised, light settings): 2.2 to 5.6 min each on 4 vCPUs (Intel Xeon).", "r²SCAN single point with band energies (8 atoms, 432 k-points, bands at 184 k-points, spin-polarised): 42 s on 16 vCPUs (Intel Xeon).", "Together these used 4.5 vCPU-hours."]}}